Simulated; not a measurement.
{"formula": "La3Cu2", "space_group": "P4/mbm", "property": "plasma frequency and Fermi velocity", "method": {"name": "r²SCAN", "program": "The DFT code and BoltzTraP2 26.3.1", "known_error": "In our tests on 28 metals, its plasma frequencies missed the measured ones by 13% in the median and were mostly too high, most of all in the magnets Fe and FeSn, at 1.7 and 2.6 times the measured."}, "notes": ["BoltzTraP2 interpolated the bands from 504 irreducible k-points. The sums over the Fermi surface are at 300 K, without spin–orbit coupling. The plasma frequency is Drude's, unscreened. All electrons are taken to have one mean free path λ, which isn't calculated. Correlations that make electrons heavier are left out."], "caution": "The crystal's structure or ground state is in some doubt; see the notes after the results.", "structure": {"cell": {"a": 8.282, "c": 3.922}, "sites": [["La", "2a", 0, 0, 0], ["La", "4h", 0.163, 0.663, 0.5], ["Cu", "4g", 0.384, 0.884, 0]], "relaxed_in": "r²SCAN", "starting_structure": "a guess, made by putting other elements into a known structure and scaling its cell"}, "values": {"plasma_frequency_eV": 2.96, "rms_fermi_velocity_1e5_m_per_s": 2.87, "resistivity_times_mean_free_path_1e-16_ohm_m2": 17.0, "lowest_plasma_frequency_eV": 2.82, "highest_plasma_frequency_eV": 3.24, "resistivity_times_mean_free_path_along_best_axis_1e-16_ohm_m2": 14.8, "resistivity_times_mean_free_path_along_worst_axis_1e-16_ohm_m2": 18.4}, "ground_state": {"method": "r²SCAN", "program": "dft", "energy_above_hull_meV_per_atom": 59, "magnetic_order": "none"}, "notes_on_the_results": {"notes": ["The plasma frequency is 2.82 eV in the ab plane and 3.24 along c, with a root mean square of 2.96. On their own k-mesh, these sums have 1.10 states per eV and atom at the Fermi level.", "The resistivity times λ is 18.4 × 10⁻¹⁶ Ω m² in the ab plane and 14.8 along c, with a harmonic mean of 17.0.", "The remaining notes are on the crystal's structure and ground state.", "Started from a learned potential's guess instead, DFT relaxes the crystal into another form, with space group P4/mbm and 26.73 Å³ per atom, which is 16 meV per atom lower.", "Another structure of this formula, one from Alexandria in space group I4/mmm, lies 17 meV per atom below the crystal."]}, "run_times": {"this_property": ["r²SCAN single point with band energies (10 atoms, 160 k-points, bands at 42 k-points): 43 s on 4 vCPUs (Intel Xeon).", "r²SCAN single point with band energies, 6 runs (10 atoms, 160 k-points): from 8 s (bands at 96 k-points) to 25 s (bands at 320 k-points) on 16 vCPUs, summing to 1.8 min.", "BoltzTraP2, band interpolation and Boltzmann transport, 4 runs (10 atoms): from 3 s (10 bands, 42 irreducible k-points) to 4 s (12 bands, 504 irreducible k-points) on 4 vCPUs (Intel Xeon), summing to 14 s.", "Together these used 33 vCPU-minutes."]}}